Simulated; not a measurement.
{"formula": "YPdAgSi2", "space_group": "I-4m2", "property": "Bader charges", "method": {"name": "r²SCAN, with Bader's analysis of the density", "program": "our DFT code", "known_error": "In our tests on over 100 crystals, our DFT code's and VASP's mean charges of an element differed by 0.01 e in the median, and by about 0.3 e at most, in perchlorates, where our DFT code's match a calculation with all the electrons."}, "notes": ["A Bader charge is not an oxidation state: in a salt it's usually smaller, and in an alloy it also counts how the atoms share the space.", "Our own script averages the atoms' charges, and gives any maximum of the density on a bond between two like atoms of a non-metal or metalloid to those atoms.", "Electrons between the atoms, as in an electride, count as an atom's unless the density has a maximum there."], "structure": {"cell": {"a": 4.12, "c": 10.359}, "sites": [["Y", "2a", 0, 0, 0], ["Pd", "2c", 0, 0.5, 0.25], ["Ag", "2d", 0, 0.5, 0.75], ["Si", "4e", 0, 0, 0.3891]], "relaxed_in": "r²SCAN", "starting_structure": "a calculated one from the Open Quantum Materials Database"}, "values": {"mean_charges_e": {"Y": 1.75, "Pd": -0.77, "Ag": -0.42, "Si": -0.28}, "mean_basin_volumes_Å3": {"Y": 15.5, "Pd": 19.5, "Ag": 18.2, "Si": 17.3}}, "ground_state": {"method": "r²SCAN", "program": "our DFT code", "energy_above_hull_meV_per_atom": 22, "magnetic_order": "none"}, "repeats": [{"of": "Bader's analysis", "report": ["The program critic2 divided VASP's r²SCAN density of our DFT code's structure among the atoms by Bader's method.", "Bader charges, in e, as each element's mean: Y +1.75, Pd −0.81, Ag −0.45 and Si −0.24."]}], "run_times": {"this_property": ["Our DFT code, r²SCAN single point with Bader charges (5 atoms, 972 k-points): 15 s on 4 vCPUs (AMD EPYC)."]}}